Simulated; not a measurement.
{"formula": "GdBO3", "space_group": "C2/c", "property": "Bader charges", "method": {"name": "r²SCAN, with Bader's analysis of the density", "program": "our DFT code", "known_error": "In our tests on over 100 crystals, our DFT code's and VASP's mean charges of an element differed by 0.01 e in the median, and by about 0.3 e at most, in perchlorates, where our DFT code's match a calculation with all the electrons."}, "notes": ["Sites are numbered by element in the order of the structure's list, and are given only where an element's atoms differ by 0.05 e or more.", "A Bader charge is not an oxidation state: in a salt it's usually smaller, and in an alloy it also counts how the atoms share the space.", "Our own script averages the atoms' charges, and gives any maximum of the density on a bond between two like atoms of a non-metal or metalloid to those atoms.", "The remaining notes are on the crystal's structure and ground state.", "The gap in r²SCAN is typically 20 to 30% too narrow, by our tests.", "r²SCAN can choose the wrong magnetic order, or give one to a crystal that really has none."], "caution": "The crystal's structure or ground state is in some doubt; see the notes after the results.", "structure": {"cell": {"a": 11.48, "b": 6.638, "c": 9.675, "beta": 112.89}, "sites": [["Gd", "4c", 0.25, 0.25, 0], ["Gd", "8f", 0.0858, 0.2433, 0.4993], ["B", "4e", 0, 0.8208, 0.25], ["B", "8f", 0.1185, 0.4637, 0.247], ["O", "4e", 0, 0.3692, 0.25], ["O", "8f", 0.0475, 0.0691, 0.8898], ["O", "8f", 0.1062, 0.3105, 0.7479], ["O", "8f", 0.1257, 0.409, 0.1058], ["O", "8f", 0.2205, 0.409, 0.3868]], "relaxed_in": "r²SCAN", "starting_structure": "a calculated one from the Materials Project"}, "values": {"mean_charges_e": {"Gd": 2.22, "B": 2.43, "O": -1.55}, "charges_of_unlike_sites_e": {"O1": -1.58, "O2": -1.53, "O3": -1.58, "O4": -1.54, "O5": -1.53}, "mean_basin_volumes_Å3": {"Gd": 14.1, "B": 1.2, "O": 13.8}}, "ground_state": {"method": "r²SCAN", "program": "our DFT code", "energy_above_hull_meV_per_atom": 0, "magnetic_order": "antiferromagnetic", "kind_of_order_is_decided_in_this_method": false}, "notes_on_the_results": {"notes": ["The remaining notes are on the crystal's structure and ground state.", "The magnetic order is undecided, since the lowest states are too close to rank with confidence.", "The gap depends on the order: in r²SCAN and on the same k-points, another state, with a net moment of 2.3 μB per formula unit, has a gap that is 0.08 eV narrower."]}, "run_times": {"this_property": ["Our DFT code, r²SCAN single point with Bader charges (30 atoms, 144 k-points, spin-polarised): 3.9 min on 16 vCPUs (AMD EPYC)."]}}